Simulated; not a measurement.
{"film": "amorphous In–Ga–Mg oxide (In:Ga:Mg = 1:1:1)", "defect": "a proton", "series": "Protons in whole cells of amorphous oxides, from film to film", "method": "Plane-wave PAW DFT in our DFT code, at the one k-point (¼, ¼, ¼) and at the film's own fixed lattice. r²SCAN found the structures, with the middle of a smooth cutoff at 330 eV in the searches and then at 540 eV. HSE06, DD-PBE0 and HISS are single points at those structures, at 510 eV. DD-PBE0 has 1/ε∞ = 0.3 of exact exchange, by the film's calculated ε∞, and HISS is a double range-separated hybrid. An even number of electrons was relaxed without spin, and then tested for a lower magnetic state in r²SCAN, but not in the hybrids. \"HSE06, relaxed\" has each structure converged again in HSE06. The search alone was at the k-point (½, ½, ½). A site is named by the metals about its O in the perfect film. The proton was relaxed from three starts on every O, and from more on the lower ones, with no anneal of the film. The hydride was relaxed in holes throughout the cell, and again about the lowest. A minimum or a hop wasn't kept if its atoms that move over 0.5 Å are 20 or more, and form a chain across the cell, and so join their own images. A glass can relax for good when it's disturbed. So at low or limiting minima the defect was undone and the film relaxed, and any gain of over 0.05 eV was added back there, and at each minimum that is nearer to that film than to the first. That test can miss a gain, so a low site may still owe some of its depth to one. It can also find a gain that a form hadn't taken, which puts that form too high. At −1, H was also searched throughout the cell as a hydroxyl beside two electrons that metals trap, mostly by drawing two metals together as the O between them made way, or by making room for a lone pair on any Sn, Sb or Ge. That search was at (¼, ¼, ¼), and passed over any form whose undoing left the glass itself lower. Each such form has its own correction for images. It had no hops, so how fast it arises is unknown. The table's energies are r²SCAN single points at 540 eV on the search's structures. An O's lowest minimum may also be one that the search for hops came upon, and the low sites were searched hardest. The cell's lowest were relaxed again at 540 eV. A formation energy has the Fermi level at the same method's conduction edge, with the atoms at rest, counts O from ½O₂ and H from ½H₂, and has Kumagai and Oba's correction for a charge's images, as the mean over the cell's converged structures at that charge. The level is the Fermi level at which the lowest forms that were found at the two charges tie, wherever they lie in the cell. It's counted from that edge, so one in the gap is negative. Lengths, charges and harmonic wavenumbers are r²SCAN's. A metal counts as bonded to O and to H within 2.65 and 2.45 Å for In, 2.35 and 2.2 Å for Ga and 2.65 and 2.45 Å for Mg. A bond to O is broken or made if it passes that by 0.15 Å on both sides.", "film's_making": "The film is modelled by 6 cubic and periodic cells of 154 atoms, with no surface and no hydrogen of their own. They're fully oxidised (In at +3, Ga at +3, Mg at +2), so no cation dopes them, and they have no carriers. A learned potential cooled each from a melt, at 30 K/ps from 1,900 to 700 K, at no pressure. Its cations began mixed at random, and cells so small can't show whether they would separate. r²SCAN relaxed the cells to zero pressure, though a cube keeps a shear stress, mostly of 1 to 2 GPa, and aged them: it put a vacancy (neutral, and +2) or a proton at each O, or a hydride beside each metal atom, relaxed, undid that and relaxed again, and kept forms that were over 0.04 eV lower with no O–O or metal–metal bond. A wider search can still find lower ones. A sputtered or ALD film isn't made so, and its structure may differ.", "known_errors": "The following tests are of the same methods in amorphous In–Ga–Zn oxides, and not in this film. In six cells of different compositions, r²SCAN's search for the proton went on with more starts at every O and about 70% more hops, which lowered the lowest site in one, by 0.06 eV. An anneal by a learned potential, of 32 ps at up to 900 K, then led to a deeper site in two, by 0.12 and 0.18 eV (9 and 15% of the long-range barrier), or in all six, by up to 0.5, if changes that span the cell count. None of those cells was of lowered density. Some of a site's depth in a hybrid may be a gain of the film's that r²SCAN lacks. The remaining tests were of defects at single sites in such films. Forms in five compositions were relaxed again in cells eight times as large, in r²SCAN at the lower cutoff and with no new search. Some bare vacancies then gave their electrons to the band, and fell by 0.4 to 1.5 eV (30% of r²SCAN's gap or more), so the small cell can hold forms that a film wouldn't. They were all three neutral ones whose filled level lay within 0.3 eV of the conduction edge, three of 13 from there to 0.7, and seven of nine at +1 within 0.6, but none of 13 deeper forms. With electrons kept at the defect, 39 levels moved by 0.05 eV (root mean square; 4% of that gap), and 81 formation energies by 0.06, but 20 others, in which more than five atoms move over 0.5 Å, by 0.18 (15%). At the same structures, 16 r²SCAN levels differed in VASP by 0.04 eV, and 40 formation energies by 0.07 (root mean squares; 3 and 5% of the gap). From each method's conduction edge, 29 levels lay on average 0.57 eV higher in r²SCAN than in the RPA with G₀W₀'s edge, and 0.40 higher in HSE06 (19 and 14% of G₀W₀'s gap). DD-PBE0's and HISS's differed from the RPA's by 2 and 5% of it (root mean squares), though their gaps are 17% wider. Those tests were made before the hydroxyl was searched at −1. With about twice the starts its energy stayed within 0.05 eV at 17 of 24 sites, fell at six, by up to 0.3 eV (about 25% of r²SCAN's gap), and rose at one, by 0.4. A site then also starts from the whole cell's other minima, which lowered about one in eight, by a median of 0.3 eV and up to 1.2. Others may be missed by as much. In cells eight times as large, 20 forms with two electrons trapped beside one H were relaxed again too. Five of the nine whose filled level lay over r²SCAN's conduction edge or within 0.3 eV of it gave them to the band, but none of 11 deeper ones. With their electrons kept, their levels moved by 0.05 eV (root mean square; 3% of r²SCAN's gap). With the hydroxyl, 13 r²SCAN levels differed in VASP by 0.02 eV (2% of the gap), and 11 lay on average 0.57 eV over the RPA's, HSE06's 0.36 over, DD-PBE0's 0.04 under and HISS's 0.06 over (19, 12, 1 and 2% of G₀W₀'s gap). The correction for images puts its whole charge at the H, which by a model of two point charges lowers its level by about 0.02 eV.", "lab_check": "Nothing that this method gives for defects in this film has been checked against measurements. Against six measured amorphous oxides with Sn or Mg, HSE06's gaps were on average 31% too narrow, and HISS's and DD-PBE0's 12 and 15% off (root mean squares). What follows is of the same method in oxides of In, Ga and Zn alone. We found no measured thermodynamic level or formation energy of this defect in an amorphous film, so those and their trends with composition are unchecked. r²SCAN and HSE06 make H a shallow donor in crystalline ZnO, In₂O₃ and β-Ga₂O₃, as H or muonium is observed to be, while DD-PBE0 and HISS put its (+1/−1) level 0.3 eV under β-Ga₂O₃'s conduction edge. In dense amorphous InGaZnO₄ each method makes the lowest H⁺ stabler than the lowest H⁻ up to the conduction edge, in all eight cells, and in HSE06 no neutral atom was stable at any of 58 sites, as measured carriers and muons imply. A hydroxyl beside two trapped electrons, which was searched after that check, is stabler than the cell's lowest H⁺ at the edge in one of them in DD-PBE0 and HISS, and in none in r²SCAN or HSE06. With no bar set, H⁻'s filled level there (at the 50 or so sites where it stood out from the valence band) was on average 27% shallower in HSE06 than a measured state that grows with H but may be OH's, and 3 to 6% deeper in HISS and DD-PBE0. Five of hydrogen's harmonic wavenumbers in crystalline ZnO and In₂O₃ were 5.3% from measured ones in r²SCAN (root mean square, with the stretches' anharmonicity taken out), which just misses our bar of 5%. HSE06's gap of amorphous InGaZnO₄ is 21% under measured ones, and DD-PBE0's and HISS's are 8 to 9% over.", "cell": {"name": "cell 1", "atoms": "In22 Ga22 Mg22 O88", "side_Å": 12.43, "film's_density_g/cm³": 5.2, "defects_per_cm³": "5e+20"}, "table_in_r²SCAN": {"columns": "the O and its metals; and at its lowest minimum, H's distances to that O and to the next in Å, the furthest move of an atom of the film in Å, and the energy. Energies are in eV, over the table's lowest.", "rows": ["66 In2Mg2 0.982 1.71 0.9 0.78", "67 In3Mg 0.976 2.04 0.8 1.32", "68 Ga2Mg 0.970 2.44 0.3 1.51", "69 In2Ga 0.982 2.06 0.3 0.62", "70 InGaMg 1.013 1.62 0.4 0.11", "71 In2Ga 1.006 1.58 1.0 0.37", "72 Ga2Mg2 0.974 2.21 1.0 1.10", "73 In3Ga 0.993 1.80 1.1 0.89", "74 InMg3 0.997 1.64 0.6 0.36", "75 InGaMg2 0.973 2.40 1.1 0.54", "76 GaMg3 0.992 1.85 1.0 0.38", "77 Ga2Mg 0.987 1.67 0.6 0.50", "78 InGaMg2 0.991 1.93 0.3 1.42", "79 InGaMg2 1.013 1.54 0.5 0.90", "80 InGa2 0.991 1.76 0.7 0.98", "81 In2GaMg 0.984 2.10 0.4 1.20", "82 InGaMg 1.019 1.62 0.5 0.61", "83 In2GaMg 0.986 1.75 0.4 1.13", "84 In2GaMg 1.022 1.60 0.7 0.60", "85 GaMg2 0.980 1.96 0.9 0.40", "86 In2Mg2 0.991 1.74 0.6 0.88", "87 In2Mg 1.045 1.53 0.4 0.28", "89 InGaMg2 1.003 1.83 1.0 0.64", "90 InGa3 0.985 1.79 0.3 1.51", "91 InMg3 1.003 1.68 0.7 1.10", "92 GaMg3 1.065 1.46 0.8 1.30", "93 Ga2Mg 1.040 1.52 0.5 0.70", "94 Ga2Mg 0.983 1.91 1.2 0.78", "95 In3Ga 0.980 1.84 1.1 0.67", "96 In3Ga 0.979 2.17 0.7 1.62", "97 In2Ga 1.017 1.54 0.5 0.65", "98 In2GaMg 0.999 1.81 0.8 1.08", "99 Mg4 0.996 1.97 0.3 1.02", "100 In2GaMg 1.027 1.51 0.8 0.64", "101 InGa2 1.031 1.52 0.6 0.90", "102 InGa2 0.993 1.94 0.2 0.88", "103 In3 0.993 1.81 1.3 0.48", "104 In2Mg2 0.990 1.68 0.6 0.61", "105 In4Ga 0.985 1.81 0.8 1.17", "106 Ga4 1.014 1.59 0.6 1.08", "107 In2GaMg2 1.028 1.59 0.8 1.86", "108 InGaMg2 0.966 2.37 1.1 1.08", "109 InGa2Mg 1.010 1.56 0.9 1.82", "110 In3Ga 0.997 1.67 0.3 1.52", "111 Ga2Mg 0.981 1.91 0.8 0.84", "112 InGaMg 0.995 1.87 0.9 1.18", "113 In2Mg3 1.003 1.66 0.5 1.55", "114 InGa2 1.012 1.61 0.9 0.58", "115 In2Mg2 0.983 1.79 1.7 0.00", "116 In2Mg 0.990 1.82 0.3 0.58", "117 Ga3 1.016 1.78 0.2 1.29", "118 GaMg3 1.001 1.78 0.7 0.81", "119 InGa2 0.970 2.50 0.3 1.61", "120 InGaMg2 0.977 2.11 0.8 0.52", "121 GaMg3 1.015 1.65 1.1 1.11", "122 InMg3 0.992 1.61 0.6 0.04", "123 InGaMg2 0.978 2.33 0.7 0.65", "124 InGaMg 0.994 1.73 0.8 1.06", "125 In2Mg 1.009 1.71 0.7 0.40", "126 In2Mg2 0.965 2.28 1.2 0.77", "127 In2Ga 0.980 2.06 1.3 0.69", "128 Ga2Mg 0.990 2.03 0.4 0.93", "129 In2Ga 0.989 1.90 1.0 0.46", "130 In2GaMg 0.977 2.11 0.6 1.96", "132 In2Mg 0.960 2.63 0.5 0.58", "133 Ga2Mg 1.015 1.59 0.7 0.91", "134 In2Ga 1.000 1.70 0.5 0.45", "135 In4 0.978 2.11 0.6 1.20", "136 InGaMg2 0.986 2.05 0.3 0.92", "137 Ga2Mg 0.978 2.11 0.2 0.83", "138 In2Mg2 0.973 2.34 0.3 0.52", "139 InGaMg3 0.974 2.32 1.7 0.74", "140 InMg3 0.990 1.86 0.6 0.32", "141 InGa3 0.974 2.10 1.1 0.65", "142 In2GaMg 1.007 1.55 1.0 0.28", "143 InGa2Mg 1.018 1.54 0.8 0.89", "144 In2GaMg 1.005 1.61 0.4 1.43", "145 In2Ga 1.000 1.80 1.3 0.98", "146 In2Mg 0.972 2.44 0.5 1.33", "147 InGaMg2 0.996 1.73 0.7 0.65", "148 InGa2Mg 0.988 1.83 0.6 0.97", "149 InGaMg2 0.999 1.72 0.3 0.91", "150 In2GaMg 0.985 1.71 1.7 0.01", "151 In2Mg3 0.999 1.70 1.0 0.96", "152 InGa2 0.968 2.27 0.2 0.63", "153 In3 0.975 2.17 0.2 0.45"], "mean_eV": 0.86, "standard_deviation_eV": 0.42, "mean_by_metals_eV": {"InMg3": "0.45 at 4 sites", "In2Mg2": "0.59 at 6 sites", "In2Ga": "0.60 at 7 sites", "In2Mg": "0.63 at 5 sites", "InGaMg": "0.74 at 4 sites", "InGaMg2": "0.82 at 10 sites", "Ga2Mg": "0.88 at 8 sites", "GaMg3": "0.90 at 4 sites", "In2GaMg": "0.93 at 9 sites", "InGa2": "0.93 at 6 sites", "In3Ga": "1.18 at 4 sites", "InGa2Mg": "1.23 at 3 sites"}}, "O_on_which_no_minimum_was_kept": {"Ga2Mg": 1, "In2Ga": 1}, "cell's_gap_eV": {"r²SCAN": 2.1, "HSE06": 3.09, "DD-PBE0": 4.25, "HISS": 3.97, "HSE06, relaxed": 3.17}, "lowest_at_charge_+1": [{"site": "O 115 (In2Mg2)", "its_metals_in_the_perfect_film_(and_how_many_O_each_has)": "Mg at 2.09 Å (5 O), Mg at 2.09 Å (5 O), In at 2.13 Å (5 O), In at 2.21 Å (6 O)", "hydrogen_is": "a hydroxyl", "hydrogen": [{"nearest_O_Å": 0.984, "next_O_Å": 1.79, "between_those_O_Å": 2.68, "nearest_O's_metals": "Mg at 2.01 Å (5 O), In at 2.13 Å (5 O), Mg at 2.22 Å (5 O)", "Bader_charge_e": 0.61}], "H's_wavenumbers_cm⁻¹": [3352, 1096, 778], "film's_change": {"furthest_move": "Mg by 1.74 Å", "move_over_0.5_Å": "3 Mg, 3 In and 3 O", "bonds_broken": "6 In–O, 1 Ga–O and 4 Mg–O", "bonds_made": "3 In–O and 4 Mg–O"}, "atoms_within_3.5_Å_xyz": "H 0.00 0.00 0.00; O 0.60 -0.10 0.77; O -1.35 0.88 -0.78; In 1.34 1.90 0.92; O -0.29 -1.32 -2.15; In -2.52 -0.77 -0.40; Mg -0.41 -1.20 2.41; Mg 2.00 -1.50 1.10; Ga -1.83 2.19 0.45; O -2.32 -1.03 1.69; In 1.75 -1.16 -2.30; O 0.85 -2.99 0.41; O 0.81 2.93 -0.78; In -1.08 0.62 -3.04; O -0.56 2.77 1.71; O 1.04 0.75 -3.20", "notes": ["Here or in a minimum beside it the film itself has relaxed for good, for which 0.16 eV, from the search, was added to every method's energy."]}, {"site": "O 150 (In2GaMg)", "its_metals_in_the_perfect_film_(and_how_many_O_each_has)": "Ga at 2.04 Å (5 O), Mg at 2.08 Å (5 O), In at 2.12 Å (5 O), In at 2.24 Å (6 O)", "hydrogen_is": "a hydroxyl", "hydrogen": [{"nearest_O_Å": 0.984, "next_O_Å": 1.71, "between_those_O_Å": 2.67, "nearest_O's_metals": "Mg at 2.06 Å (5 O), In at 2.10 Å (5 O), In at 2.42 Å (6 O)", "Bader_charge_e": 0.61}], "H's_wavenumbers_cm⁻¹": [3327, 1100, 919], "film's_change": {"furthest_move": "O by 1.67 Å", "move_over_0.5_Å": "4 O and 3 In", "bonds_broken": "5 In–O and 2 Ga–O", "bonds_made": "4 In–O and 2 Mg–O"}, "atoms_within_3.5_Å_xyz": "H 0.00 0.00 0.00; O -0.96 -0.13 0.15; O 1.53 0.19 -0.75; Ga 1.79 1.58 0.41; In -1.52 -0.70 -1.79; O 0.16 2.29 0.94; Mg -1.45 -1.12 1.89; O 0.47 -0.90 2.58; In -1.86 1.79 1.33; O 0.14 -0.99 -2.98; In 2.84 -1.53 -0.66; In 1.64 0.63 -2.85; O -1.03 -2.85 -1.52", "notes": ["Here or in a minimum beside it the film itself has relaxed for good, for which 0.14 eV, from the search, was added to every method's energy."]}, {"site": "O 122 (InMg3)", "its_metals_in_the_perfect_film_(and_how_many_O_each_has)": "Mg at 1.97 Å (5 O), Mg at 2.00 Å (5 O), Mg at 2.17 Å (6 O), In at 2.18 Å (6 O)", "hydrogen_is": "a hydroxyl", "hydrogen": [{"nearest_O_Å": 0.992, "next_O_Å": 1.61, "between_those_O_Å": 2.57, "nearest_O's_metals": "Mg at 2.04 Å (5 O), Mg at 2.12 Å (5 O), In at 2.25 Å (6 O)", "Bader_charge_e": 0.61}], "H's_wavenumbers_cm⁻¹": [3139, 1136, 959], "film's_change": {"furthest_move": "Mg by 0.59 Å", "move_over_0.5_Å": "1 Mg", "bonds_broken": "1 Mg–O"}, "atoms_within_3.5_Å_xyz": "H 0.00 0.00 0.00; O 0.62 0.14 0.77; O -1.16 -0.57 -0.96; Mg 0.41 -2.16 -0.95; Mg 1.48 1.97 0.55; In -0.96 0.91 2.18; Mg 1.14 -1.69 1.69; O 0.77 2.31 -1.33; Ga -2.66 -0.93 0.02; O -0.35 -2.82 0.88; Ga -1.03 -0.52 -2.81; O -2.38 -0.72 1.84; O 0.61 -1.37 -2.79; Mg 1.41 1.02 -2.67; O 2.40 -2.13 0.11; O 0.01 -1.01 3.16; O 0.32 2.60 2.05", "formation_energy_eV": {"r²SCAN": -0.75, "HSE06": -0.66, "DD-PBE0": -0.21, "HISS": -0.39, "HSE06, relaxed": -0.63}}], "lowest_H⁻_at_charge_−1,_from_118_starts": [{"hydrogen_is": "H on metal", "hydrogen": [{"nearest_O_Å": 2.557, "its_metals": "In at 1.82 Å (5 O), In at 2.07 Å (5 O)", "Bader_charge_e": -0.46}], "H's_wavenumbers_cm⁻¹": [1562, 700, 686], "film's_change": {"furthest_move": "O by 0.37 Å"}, "atoms_within_3.5_Å_xyz": "H 0.00 0.00 0.00; In -0.01 -1.45 -1.11; In -0.55 1.09 1.67; O 1.50 1.57 1.35; O -1.56 -0.81 1.92; O -0.87 0.34 -2.45; O -0.99 2.50 0.16; O 1.24 -2.47 0.38; In -0.10 2.22 -1.71; O 2.77 -0.29 -0.53; O -2.11 -1.78 -1.02; Mg 0.11 -2.09 2.18; Ga 3.09 0.82 0.84; O 1.54 -1.87 -2.49", "formation_energy_eV": {"r²SCAN": 0.56, "HSE06": 0.44, "DD-PBE0": -0.06, "HISS": 0.09, "HSE06, relaxed": 0.39}}, {"hydrogen_is": "H on metal", "hydrogen": [{"nearest_O_Å": 2.6, "its_metals": "In at 2.00 Å (5 O), In at 2.14 Å (5 O)", "Bader_charge_e": -0.53}], "H's_wavenumbers_cm⁻¹": [1067, 846, 714], "film's_change": {"furthest_move": "In by 0.33 Å"}, "atoms_within_3.5_Å_xyz": "H 0.00 0.00 0.00; In 0.45 0.37 1.92; In 1.82 0.14 -1.12; O 2.38 0.17 1.04; O 0.55 1.52 -2.16; O 1.79 -1.97 -0.76; O -0.21 2.44 1.30; Mg -1.80 -1.96 -0.89; O 0.72 -1.88 2.02; O -1.60 0.34 2.48; Mg -1.53 1.36 -2.26; O -2.37 -0.40 -1.99; Ga 2.24 -2.22 0.98; O -3.05 -1.41 0.53; O -0.83 -3.37 0.10", "formation_energy_eV": {"r²SCAN": 0.83, "HSE06": 0.75, "DD-PBE0": 0.26, "HISS": 0.44, "HSE06, relaxed": 0.71}}], "level_(+1/−1)_with_H⁻_alone_at_−1,_from_the_conduction_edge_eV": {"r²SCAN": 0.67, "HSE06": 0.65, "DD-PBE0": 0.2, "HISS": 0.43, "HSE06, relaxed": 0.6}, "methods_agree_on_its_sign": true, "lowest_hydroxyls_beside_two_trapped_electrons_at_charge_−1,_from_220_starts": [{"hydrogen_is": "a hydroxyl", "hydrogen": [{"nearest_O_Å": 0.995, "next_O_Å": 1.64, "between_those_O_Å": 2.61, "nearest_O's_metals": "Mg at 2.05 Å (5 O), In at 2.11 Å (5 O), In at 2.36 Å (6 O)", "Bader_charge_e": 0.62}], "trapped_electrons": {"of_the_highest_filled_level": "In with 3 O has 37% (and gains 1.02 e)"}, "H's_wavenumbers_cm⁻¹": [3101, 1186, 966], "film's_change": {"furthest_move": "O by 1.86 Å", "move_over_0.5_Å": "5 O and 3 In", "bonds_broken": "6 In–O and 1 Ga–O", "bonds_made": "4 In–O and 4 Mg–O"}, "atoms_within_3.5_Å_xyz": "H 0.00 0.00 0.00; O -0.97 -0.16 0.18; O 1.48 0.23 -0.66; Ga 1.80 1.47 0.63; In -1.49 -0.82 -1.76; O 0.17 2.25 1.02; Mg -1.43 -1.21 1.87; O 0.54 -0.99 2.57; In -1.87 1.68 1.34; O 0.16 -1.03 -2.96; In 2.61 -1.80 -0.63; In 1.65 0.59 -2.74; O -0.92 -2.99 -1.53", "formation_energy_eV": {"r²SCAN": -0.6, "HSE06": -0.81, "DD-PBE0": -1.23, "HISS": -0.98, "HSE06, relaxed": -0.85}, "notes": ["The film doesn't go back once this form is undone, but in r²SCAN stays 0.09 eV over where it began, which could hide a gain of its own."]}, {"hydrogen_is": "a hydroxyl", "hydrogen": [{"nearest_O_Å": 0.966, "next_O_Å": 2.19, "between_those_O_Å": 2.81, "nearest_O's_metals": "Mg at 2.02 Å (5 O), Mg at 2.04 Å (4 O)", "Bader_charge_e": 0.57}], "trapped_electrons": {"of_the_highest_filled_level": "Ga with 3 O has 21% (and gains 0.58 e), In with 4 O has 20% (and gains 0.56 e)", "closest_of_those_metals": "Ga–In at 2.68 Å, against 3.14 in the perfect film"}, "H's_wavenumbers_cm⁻¹": [3712, 877, 616], "film's_change": {"furthest_move": "O by 2.71 Å", "move_over_0.5_Å": "4 O and 3 In", "bonds_broken": "7 In–O, 1 Ga–O and 2 Mg–O", "bonds_made": "6 In–O and 2 Mg–O"}, "atoms_within_3.5_Å_xyz": "H 0.00 0.00 0.00; O -0.29 -0.17 -0.91; O 1.64 -1.16 0.88; O 0.11 2.05 0.84; Mg -1.96 0.99 -0.73; O -1.30 -0.91 1.88; Ga 1.94 -1.31 -0.95; Mg 0.48 1.00 -2.36; Ga 0.31 -1.79 1.92; In 2.00 2.00 0.05; Mg -1.20 1.30 2.21; O 2.49 0.32 -1.60; Mg -0.43 -3.16 -0.65; O -1.30 2.10 -2.18; O 1.07 -2.66 -1.76; O -2.89 1.50 0.92; O -2.28 -2.57 -0.54", "formation_energy_eV": {"r²SCAN": -0.25, "HSE06": -0.53, "DD-PBE0": -1.02, "HISS": -0.82, "HSE06, relaxed": -0.59}, "notes": ["The film doesn't go back once this form is undone, but in r²SCAN stays 0.59 eV over where it began, which could hide a gain of its own."]}], "that_level_with_the_lower_of_H⁻_and_a_hydroxyl_beside_two_trapped_electrons_eV": {"r²SCAN": 0.09, "HSE06": 0.03, "DD-PBE0": -0.38, "HISS": -0.1, "HSE06, relaxed": -0.02}, "methods_agree_on_that_one's_sign": false, "notes": ["The defect was undone at 109 minima of charge +1, and gains of up to 0.16 eV were added back at 17 of all 342."], "run_times": ["rough r²SCAN relaxations of a search, in our DFT code, 128 runs (154 to 155 atoms): 51 to 2,617 s each on 4 vCPUs (AMD EPYC, Intel Xeon).", "r²SCAN single points at the search's sites, with the search for lower states, in our DFT code, 2 runs (155 atoms): 2,748 to 2,758 s each on 8 vCPUs (AMD EPYC).", "r²SCAN single points at the search's sites, with the search for lower states, in our DFT code, 3 runs (155 atoms): 15 to 81 s each on one H100.", "r²SCAN relaxation and single point, in our DFT code, 12 runs (154 to 155 atoms): 128 to 528 s each on 8 vCPUs (AMD EPYC, Intel Xeon).", "single points in HSE06, DD-PBE0, HISS, with the search for lower states, in our DFT code, 30 runs (154 to 155 atoms): 35 to 85 s each on one H100.", "HSE06 relaxation and single point, in our DFT code, 10 runs (154 to 155 atoms): 20 to 31 s each on one H100.", "single points in r²SCAN, HSE06, DD-PBE0, HISS, with the search for lower states, in our DFT code (154 atoms): 129 s on one H100.", "single points in HSE06, with the search for lower states, in our DFT code (154 atoms): 35 s on one H100.", "the whole cell's rough r²SCAN force constants, by finite differences, in our DFT code, 25 runs (155 atoms): 116 to 188 s each on one H100.", "r²SCAN saddle search and single point, in our DFT code, 20 runs (155 atoms): 171 to 626 s each on 8 vCPUs (AMD EPYC, Intel Xeon).", "HSE06 saddle search and single point, in our DFT code, 20 runs (155 atoms): 27 to 62 s each on one H100.", "the molecule H₂ in each method, in our DFT code (2 atoms): 104 s on 8 vCPUs (AMD EPYC).", "r²SCAN force constants by finite differences, in our DFT code, 9 runs (155 atoms): 270 to 1,116 s each on 8 vCPUs (AMD EPYC, Intel Xeon)."]}